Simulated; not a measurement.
{"formula": "La2Ir", "space_group": "P-3m1", "property": "orbital make-up of the electronic states", "method": {"name": "r²SCAN+rVV10, with Löwdin's projections of the states", "program": "our DFT code", "known_error": "In our tests on 61 crystals, our DFT code and VASP agreed within 0.05 eV on a centre and 1 point on a share nine times in ten, but another choice of orbitals often changes a share by 10 to 60% of itself, and typically moves a centre by 0.1 eV, or by 0.3 for an early metal's d and 0.7 for a metal's p."}, "notes": ["Our DFT code projects the states on free atoms' orbitals, made orthogonal by Löwdin's method, and our own script averages over energy, so counts and shares are approximate.", "A shell's centre is the mean energy of the middle 80% of its filled states, over all its element's atoms, and its marks are the means around their 10% and 90% points. Its count includes its share of the bonds, so a formally empty shell has one too.", "Energies are from the Fermi level, and states are counted down to −12 eV, or −17 for La 5d. A shell may have gaps between its marks, so its centre is a mean and needn't be a level. Weight in a distant band can pull a mark far out, and the centre too.", "Densities of states are of both spins, and are converged to about 5%, except beside narrow peaks and in dips. Those at the Fermi level are averaged over about 0.1 eV, so beside a steep edge they take in its tail.", "The rest of the states lies in shells that aren't named, such as most elements' outer s, or in no orbital, as between the atoms. Most metals' empty p shells aren't projected on, so their neighbours' counts and shares take in part of that weight.", "The d shell of La is wide enough to take in part of the neighbours' states, so its weight in the filled states and at the Fermi level can be too high.", "The f shell of La is empty in the free atom, so its count is mixed in from other states, and its weight in the filled states and at the Fermi level depends much on the projection.", "These states are calculated without spin–orbit coupling, which would split Ir 5d."], "structure": {"cell": {"a": 4.227, "c": 6.684}, "sites": [["La", "2d", "1/3", "2/3", 0.223], ["Ir", "1a", 0, 0, 0]], "relaxed_in": "r²SCAN+rVV10", "starting_structure": "a calculated one from the Alexandria database"}, "values": {"filled_shells": {"La 5d": {"electrons_per_atom": 2.0, "centre_eV": -2.19, "lower_mark_eV": -3.6, "upper_mark_eV": -0.3}, "La 4f": {"electrons_per_atom": 0.2, "centre_eV": -2.44, "lower_mark_eV": -3.4, "upper_mark_eV": -0.4}, "Ir 5d": {"electrons_per_atom": 8.0, "centre_eV": -2.86, "lower_mark_eV": -3.5, "upper_mark_eV": -2.4}}, "states_at_the_fermi_level_per_eV_per_atom": 0.8, "mean_states_per_eV_per_atom_in_ranges_from_the_fermi_level": {"−1.5 to 0 eV": 0.6, "−0.3 to 0 eV": 0.81, "0 to 0.3 eV": 0.78, "0 to 1.5 eV": 1.47}, "shares_at_the_fermi_level_percent": {"La 5d": 67, "La 4f": 5, "Ir 5d": 4, "the rest": 23}, "states_at_the_fermi_level_per_eV_per_atom_of_its_element": {"La 5d": 0.81, "La 4f": 0.061, "Ir 5d": 0.1}}, "ground_state": {"method": "r²SCAN+rVV10", "program": "our DFT code", "energy_above_hull_meV_per_atom": 53, "magnetic_order": "none"}, "notes_on_the_results": {"notes": ["Within 1.5 eV of the Fermi level the density of states, per eV and atom and averaged over about 0.1 eV, is highest (2.23) at +1.00 eV. Within 1.5 eV of the Fermi level it is lowest (0.38) at −0.60 eV.", "The remaining notes are on the crystal's structure and ground state.", "Another structure of this formula, one from Alexandria in space group Pnma, lies 26 meV per atom below the crystal."]}, "run_times": {"this_property": ["Our DFT code, r²SCAN+rVV10 single point with density of states (3 atoms, 600 k-points, 3,240-point k-mesh for the density of states): 43 s on 4 vCPUs (Intel Xeon)."]}}